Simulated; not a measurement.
{"formula": "BaDyFe4O7", "space_group": "P2_1", "property": "magnetic ordering temperature, exchange couplings and magnons", "method": {"name": "r²SCAN linear response, with a classical Monte Carlo", "program": "Our DFT code and UppASD 6.0.2"}, "notes": ["The spins are turned slightly, with all the electrons free to relax, and the energy is mapped on E = −Σ J e·e over pairs of unit vectors, so a positive J favours parallel spins.", "In a ferrimagnet the Curie–Weiss temperature describes only the susceptibility far above the transition, and says little about the transition itself.", "The response leaves out the U with which the crystal was relaxed.", "The Curie–Weiss temperature is much rougher than an ordering temperature, and can have the wrong sign where couplings compete.", "A coupling's neighbours are the number of such pairs that an atom of its first site has, on average.", "An element's sites are numbered as they come in the structure.", "The remaining notes are on the crystal's structure and ground state.", "Dy is calculated as trivalent, with its 4f electrons held in the core, so their moment and levels are left out. Its PAW file is pslibrary's, regenerated with an added f projector that was set by agreement with VASP.", "In our tests on oxides, the gap in r²SCAN with a U missed measured ones by 0.5 eV on average, and was about as often too wide as too narrow.", "r²SCAN+U can choose the wrong magnetic order, or give one to a crystal that really has none.", "With a U, an order of the d orbitals can distort a crystal far more than it really does."], "caution": "Some of these results are doubtful; see the notes after them.", "values": {"curie_temperature_without_4f_moments_K": 95, "mean_field_temperature_without_4f_moments_K": 334, "curie_weiss_temperature_without_4f_moments_K": -364, "model_keeps_the_order": true, "magnon_bandwidth_meV": 64, "spin_wave_stiffness_meV_Å2": 282, "exchange_stiffness_pJ_per_m": 0.62, "mean_spins_with_what_they_induce_μB": {"Fe3": 4.0, "Fe2": 3.84, "Fe1": 4.66, "Fe4": 3.83}, "chief_couplings": [{"pair": "Fe3–Fe4", "distance_Å": 3.01, "neighbours": 1, "spins": "opposed", "J_meV": -36.0}, {"pair": "Fe3–Fe2", "distance_Å": 3.02, "neighbours": 1, "spins": "opposed", "J_meV": -23.9}, {"pair": "Fe1–Fe4", "distance_Å": 3.07, "neighbours": 1, "spins": "opposed", "J_meV": -36.1}, {"pair": "Fe3–Fe1", "distance_Å": 3.09, "neighbours": 1, "spins": "parallel", "J_meV": 25.8}, {"pair": "Fe3–Fe1", "distance_Å": 3.41, "neighbours": 1, "spins": "parallel", "J_meV": -9.9}, {"pair": "Fe2–Fe4", "distance_Å": 3.11, "neighbours": 1, "spins": "parallel", "J_meV": -20.0}, {"pair": "Fe2–Fe4", "distance_Å": 3.2, "neighbours": 1, "spins": "parallel", "J_meV": -10.4}, {"pair": "Fe2–Fe1", "distance_Å": 3.22, "neighbours": 1, "spins": "opposed", "J_meV": -14.6}, {"pair": "Fe2–Fe1", "distance_Å": 3.24, "neighbours": 1, "spins": "opposed", "J_meV": -27.7}]}, "structure": {"cell": {"a": 6.264, "b": 9.175, "c": 6.289, "beta": 91}, "sites": [["Ba", "2a", 0.2308, 0, 0.2655], ["Dy", "2a", 0.2462, 0.2522, 0.7522], ["Fe", "2a", 0.0087, 0.8739, 0.7678], ["Fe", "2a", 0.2433, 0.6263, 0.4942], ["Fe", "2a", 0.2836, 0.6301, 0.9731], ["Fe", "2a", 0.4971, 0.8701, 0.7299], ["O", "2a", 0.0291, 0.2421, 0.4581], ["O", "2a", 0.0481, 0.7786, 0.0343], ["O", "2a", 0.2192, 0.4959, 0.74], ["O", "2a", 0.2379, 0.495, 0.2322], ["O", "2a", 0.2441, 0.0001, 0.7195], ["O", "2a", 0.438, 0.2194, 0.0567], ["O", "2a", 0.457, 0.7763, 0.4368]], "relaxed_in": "r²SCAN+U (U = 2.5 eV on Fe)", "starting_structure": "a calculated one from the Materials Project"}, "ground_state": {"method": "r²SCAN+U", "program": "our DFT code", "energy_above_hull_meV_per_atom": 45, "magnetic_order_without_4f_moments": "ferrimagnetic"}, "notes_on_the_results": {"notes": ["In this calculation it is an insulator, with a gap of 0.35 eV. That is judged on a k-mesh, between whose points so narrow a gap may close. The moments on O1 (0.11 μB), O7 (0.18 μB) and O2 (0.26 μB) count as induced, and not as spins. Induced moments are by Hirshfeld's partitioning. The 4f spins of Dy are left out, since those electrons are held in the core. So these results are for the other spins alone. In the real crystal the 4f spins couple to those, which can change the order, its temperature and its magnons, most where the other spins' own couplings are weak.", "All of one atom's couplings add up to: Fe3 +99.2, Fe2 +47.6, Fe1 +109, Fe4 +67.5 meV. In such a sum each counts as positive where it favours this order. The model fades them out between 7 and 14 Å, and each sum is of the faded ones, though the chief couplings are given whole. Couplings that aren't listed change these sums markedly. In the model, parallel spins lie 89 meV per spin above this order, with the structure held.", "In the model this order is stable against every small turn, so no spiral, canting or other order lies lower.", "The magnons are from linear spin-wave theory without anisotropy. Their stiffness is the geometric mean of three principal values that run from 82 to 990 meV Å².", "The response is on a k-mesh of 72 points, with a smearing of 0.05 eV.", "With the same couplings, quantum spins that all had one S would have mean-field and Curie–Weiss temperatures (S + 1)/S times as large as these classical ones. But the model's moments differ in size, and if the real spins do too, no such factor holds.", "For Cr, Mn, Fe and Ni, r²SCAN's couplings are usually too strong (judging by Alaei et al., arXiv:2504.15764). Classical spins order too low, which partly hides that in the temperature.", "The remaining notes are on the crystal's structure and ground state.", "The crystal's relaxation began in space group F-43m with 13 atoms in the primitive cell, and didn't keep that symmetry.", "The lowest calculated mixture of competing phases rests on the fitted energy of Fe, with which that metal's compounds are usually off by 0.1 eV for each of its atoms, and seldom by over 0.3. Alloys and other metal-rich compounds of Fe are left out in r²SCAN+U, and one of them might lower the mixture."]}, "run_times": {"this_property": ["Our DFT code, r²SCAN single point (26 atoms, 36 k-points, spin-polarised, light settings): 45 s on 16 vCPUs (Intel Xeon).", "Our DFT code, r²SCAN single point with exchange couplings (26 atoms, 72 k-points, spin-polarised): 19 min on 16 vCPUs (Intel Xeon).", "UppASD, classical Heisenberg Monte Carlo temperature scan with the model's ground state and spin waves (8 spins and 1,028 couplings per cell, supercells of some thousands of spins): 2.3 min on 2 vCPUs (AMD EPYC).", "Together these used 5.3 vCPU-hours."]}}